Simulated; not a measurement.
{"material": "amorphous SiO₂/largely crystalline HfO₂ with an oxide layer of 75% Ba and 25% Pb", "family": "dipole layers between amorphous silica and largely crystalline hafnia", "design": {"dopant": "Pb", "codopant": "Ba", "share": 75}, "added_cations_1e14_per_cm2": {"Ba": 5.44, "Pb": 1.81}, "method": "Learned potentials made this structure. NEP89 quenched the two films, and PET-MAD relaxed them, and then, with every mass set to 25 u, melted the middle of the stack at 5000 K, held it at 3200 K for 4.5 ps, cooled it to 1400 K in 9 ps and then to 100 K, and relaxed it. r²SCAN at 500 eV (PAW, Γ point, dipole correction) then relaxed it for up to 12 steps, towards 0.12 eV/Å. Atoms tagged 0 stayed where the potentials put them, and those tagged 2 moved as one body. The undoped stacks' and crystalline oxides' values were calculated beforehand in the DFT code, with the same PAW files. A threshold shift is the vacuum step of a blank, which is the same stack with a layer of HfO₂, less this stack's.", "check_against_measurements": "This method missed its check: for six elements, differences between mean shifts were 0.32 V off, where 0.25 was allowed and predicting no change gives 0.44. That supports a large change's direction, and not its size. The other quantities are unchecked. No measured shift was compared for Ba. No measured shift was compared for Pb.", "limits": "There is no silicon channel, gate metal or fixed charge, and the layer was put at the interface by hand. The potentials have no explicit long-range electrostatics. PET-MAD's energies favour large dipoles more than r²SCAN's do, so it probably exaggerates differences between layers. The slab's free faces can set its gap. The melt's height is fixed by an assumed volume for each oxide, which the added thickness mostly repeats.", "note": "This is one small glass. Its step scatters from glass to glass by 0.6 to 1.2 V, depending on the layer, so only the mean of many is a prediction. A state's shares are as the DFT code divides it among the atoms, and another division would give other shares.", "zero_of_the_shifts": "The blank only adds HfO₂ to HfO₂, which should shift nothing, yet its vacuum step lies 0.26 ± 0.05 V from that of the stack with no layer, for an unknown cause. So the zero of these shifts is unsure by about that much, and those from the blank were mostly more negative than the measured ones.", "threshold_shift_of_all_cells_V": {"mean": -1.368, "standard_error": 0.085, "cells": 128, "mean_from_the_stack_with_no_layer": -1.103}, "r2SCAN": {"vacuum_step_hafnia_less_silica_eV": 0.126, "slab_gap_eV": 2.73, "highest_filled_state_shares": {"O": 0.91, "Si": 0.0, "Hf": 0.05, "Ba": 0.0, "Pb": 0.04}, "lowest_empty_state_shares": {"O": 0.6, "Si": 0.38, "Hf": 0.0, "Ba": 0.02, "Pb": 0.0}, "threshold_shift_V": -1.771, "largest_force_left_eV_per_angstrom": 0.094, "dopants": {"Ba": {"effective_coordination_number": 5.23, "oxygen_bond_angstrom": 2.671, "share_of_its_oxygens_on_Si": 0.46, "share_of_its_oxygens_on_Hf": 0.65}, "Pb": {"effective_coordination_number": 3.82, "oxygen_bond_angstrom": 2.393, "share_of_its_oxygens_on_Si": 0.22, "share_of_its_oxygens_on_Hf": 0.78}}, "Si_O_Si_bridges": 42, "oxygens_on_one_Si": 11, "O_O_bonds": 0}, "structure_from_the_learned_potentials": {"cell_angstrom": [10.5, 10.5, 30.0], "elements": "O O O O O O Si Si Si O O O Si O Si Si Si Si O O O O O Si O O O Si O O Si O O O Si O O O Si O O Si O O O O O Si Si O Si O O O O O Si O O Si O Si O Si Si Si O O Si O O O O Hf Hf O Hf Hf O O Hf O O O Hf O O O O O O O Hf O Hf O O O O O Hf Hf O O O Hf Hf Hf O Hf O Hf O O O Hf O Hf O O O O O Hf O O O O O Hf O O Hf O Hf O O O Hf O O Hf Hf O O Ba O O Ba Ba Pb O O Ba Ba O O O Ba Pb", "tags": "1100110000001101000110000111010110110110110000010000101110000101010101111222211212222121212221212122212221121111211212122121111222121111111122121111111111111111", "positions_angstrom": [[0.387, 5.733, 12.546], [1.213, 10.384, 12.216], [2.245, 6.961, 6.114], [9.739, 0.756, 5.327], [10.38, 1.485, 10.566], [7.253, 10.217, 10.108], [4.377, 3.445, 6.895], [8.325, 4.834, 6.675], [2.793, 5.748, 7.042], [3.972, 4.904, 6.263], [1.731, 2.239, 8.965], [9.006, 8.667, 5.655], [4.349, 2.384, 17.738], [3.543, 1.054, 18.302], [6.05, 4.673, 8.903], [7.637, 0.376, 11.542], [5.438, 9.182, 6.731], [8.047, 7.608, 6.452], [8.058, 1.578, 7.098], [2.137, 2.29, 11.622], [4.536, 8.665, 12.716], [2.16, 9.079, 7.864], [0.265, 2.458, 6.904], [9.608, 6.411, 8.686], [4.755, 3.789, 8.455], [6.885, 3.942, 10.06], [3.203, 5.822, 11.079], [0.003, 10.492, 11.128], [3.973, 8.956, 6.056], [8.713, 4.335, 11.931], [6.451, 1.424, 6.975], [7.683, 1.963, 11.531], [1.619, 1.638, 14.12], [10.213, 9.863, 7.534], [10.053, 5.076, 11.382], [0.474, 4.04, 10.488], [1.187, 9.284, 5.456], [5.52, 6.068, 9.588], [4.833, 10.152, 12.203], [9.506, 5.06, 7.788], [9.458, 6.144, 10.262], [2.207, 1.083, 12.756], [5.422, 9.258, 8.374], [1.712, 4.614, 7.514], [3.032, 2.526, 6.781], [6.487, 8.022, 6.325], [5.645, 2.652, 6.263], [3.926, 6.114, 9.777], [9.346, 2.083, 6.237], [3.34, 6.514, 8.354], [2.411, 8.58, 6.328], [6.914, 4.845, 7.522], [6.43, 10.432, 12.568], [8.411, 7.38, 8.061], [0.412, 9.422, 10.004], [9.092, 10.182, 11.894], [1.076, 2.568, 10.408], [0.404, 7.352, 8.457], [8.251, 6.157, 5.738], [1.647, 2.975, 7.536], [6.047, 0.08, 6.172], [4.01, 8.172, 14.299], [5.942, 1.275, 8.508], [7.302, 3.556, 11.622], [10.173, 9.781, 5.913], [5.809, 10.428, 9.398], [8.738, 3.546, 5.754], [4.708, 10.414, 10.592], [0.667, 8.96, 8.478], [6.252, 3.976, 12.728], [2.505, 8.668, 14.538], [4.18, 6.566, 14.193], [0.85, 4.235, 18.782], [2.111, 4.418, 23.141], [9.108, 4.412, 23.147], [0.359, 0.277, 22.849], [0.364, 7.002, 24.242], [2.66, 5.299, 19.363], [5.598, 9.151, 20.91], [7.362, 5.528, 22.862], [7.535, 8.352, 20.39], [7.362, 0.278, 22.856], [5.613, 5.858, 24.673], [0.343, 2.999, 22.658], [3.86, 1.749, 24.242], [6.906, 4.475, 18.494], [2.109, 0.609, 24.659], [0.266, 0.853, 16.97], [5.608, 3.046, 24.626], [2.205, 9.352, 21.061], [2.119, 8.302, 24.605], [3.878, 8.251, 22.654], [0.355, 1.75, 24.241], [7.436, 7.483, 18.329], [3.869, 7.004, 24.241], [6.862, 6.491, 20.576], [9.115, 8.299, 24.619], [0.773, 4.007, 15.648], [2.115, 5.862, 24.665], [2.103, 3.049, 24.608], [5.614, 9.664, 23.137], [0.403, 8.37, 20.55], [9.111, 0.604, 24.667], [3.864, 0.278, 22.847], [5.619, 8.3, 24.617], [5.33, 10.489, 19.115], [8.536, 7.363, 16.512], [5.614, 4.413, 23.15], [4.308, 6.235, 19.924], [3.339, 2.278, 20.618], [5.87, 1.712, 17.924], [0.199, 2.116, 15.488], [5.606, 0.604, 24.665], [9.368, 7.152, 20.219], [3.896, 3.456, 19.013], [7.358, 1.75, 24.249], [4.146, 8.902, 18.775], [9.11, 9.663, 23.14], [8.21, 8.237, 14.566], [9.117, 5.856, 24.671], [3.868, 3.0, 22.66], [9.166, 9.546, 21.038], [3.866, 5.526, 22.857], [8.237, 5.591, 19.498], [1.598, 1.551, 20.476], [5.021, 1.221, 20.622], [8.902, 2.08, 14.985], [9.102, 3.047, 24.625], [7.356, 2.997, 22.664], [2.112, 9.668, 23.134], [9.129, 4.245, 20.877], [0.36, 5.525, 22.856], [3.749, 8.042, 20.545], [0.007, 7.065, 15.943], [0.27, 3.054, 20.309], [7.357, 10.185, 19.147], [0.321, 9.238, 18.759], [1.862, 6.939, 20.251], [0.601, 5.436, 16.984], [2.196, 4.079, 21.03], [0.358, 8.249, 22.656], [7.366, 7.004, 24.248], [9.446, 0.031, 18.308], [7.368, 8.248, 22.659], [7.191, 6.04, 15.82], [0.2, 8.054, 13.619], [2.374, 6.097, 17.556], [8.619, 9.445, 16.858], [2.307, 9.433, 17.026], [7.254, 2.411, 20.131], [5.582, 6.241, 17.663], [3.766, 0.672, 12.879], [4.244, 3.097, 16.335], [2.814, 4.613, 13.586], [6.904, 3.427, 15.882], [9.284, 5.716, 17.719], [5.077, 8.828, 15.337], [9.546, 1.823, 19.326], [6.635, 6.555, 13.364], [7.096, 10.063, 15.216]]}, "structure_after_r2SCAN": {"cell_angstrom": [10.5, 10.5, 30.0], "elements": "O O O O O O Si Si Si O O O Si O Si Si Si Si O O O O O Si O O O Si O O Si O O O Si O O O Si O O Si O O O O O Si Si O Si O O O O O Si O O Si O Si O Si Si Si O O Si O O O O Hf Hf O Hf Hf O O Hf O O O Hf O O O O O O O Hf O Hf O O O O O Hf Hf O O O Hf Hf Hf O Hf O Hf O O O Hf O Hf O O O O O Hf O O O O O Hf O O Hf O Hf O O O Hf O O Hf Hf O O Ba O O Ba Ba Pb O O Ba Ba O O O Ba Pb", "tags": "1100110000001101000110000111010110110110110000010000101110000101010101111222211212222121212221212122212221121111211212122121111222121111111122121111111111111111", "positions_angstrom": [[0.392, 5.689, 12.529], [1.222, 10.414, 12.161], [2.245, 6.961, 6.114], [9.739, 0.756, 5.327], [10.366, 1.517, 10.537], [7.252, 10.197, 10.081], [4.377, 3.445, 6.895], [8.325, 4.834, 6.675], [2.793, 5.748, 7.042], [3.972, 4.904, 6.263], [1.731, 2.239, 8.965], [9.006, 8.667, 5.655], [4.312, 2.485, 17.407], [3.571, 1.058, 17.74], [6.05, 4.673, 8.903], [7.617, 0.367, 11.521], [5.438, 9.182, 6.731], [8.047, 7.608, 6.452], [8.058, 1.578, 7.098], [2.117, 2.316, 11.636], [4.463, 8.64, 12.542], [2.16, 9.079, 7.864], [0.265, 2.458, 6.904], [9.608, 6.411, 8.686], [4.755, 3.789, 8.455], [6.882, 3.948, 10.056], [3.208, 5.856, 11.09], [-0.006, 10.528, 11.102], [3.973, 8.956, 6.056], [8.762, 4.254, 11.869], [6.451, 1.424, 6.975], [7.61, 1.949, 11.504], [1.632, 1.586, 14.135], [10.213, 9.863, 7.534], [10.073, 5.052, 11.356], [0.495, 4.066, 10.41], [1.187, 9.284, 5.456], [5.523, 6.079, 9.552], [4.809, 10.149, 12.158], [9.506, 5.06, 7.788], [9.454, 6.145, 10.257], [2.212, 1.088, 12.747], [5.422, 9.258, 8.374], [1.712, 4.614, 7.514], [3.032, 2.526, 6.781], [6.487, 8.022, 6.325], [5.645, 2.652, 6.263], [3.934, 6.159, 9.794], [9.346, 2.083, 6.237], [3.34, 6.514, 8.354], [2.411, 8.58, 6.328], [6.914, 4.845, 7.522], [6.409, 10.386, 12.518], [8.411, 7.38, 8.061], [0.399, 9.436, 9.989], [9.084, 10.203, 11.855], [1.08, 2.589, 10.407], [0.404, 7.352, 8.457], [8.251, 6.157, 5.738], [1.647, 2.975, 7.536], [6.047, 0.08, 6.172], [4.009, 8.181, 14.169], [5.942, 1.275, 8.508], [7.31, 3.556, 11.618], [10.173, 9.781, 5.913], [5.805, 10.434, 9.393], [8.738, 3.546, 5.754], [4.693, 10.465, 10.556], [0.667, 8.96, 8.478], [6.301, 4.026, 12.74], [2.503, 8.679, 14.381], [4.226, 6.58, 14.116], [0.779, 4.343, 18.577], [2.088, 4.572, 22.903], [9.085, 4.566, 22.909], [0.336, 0.43, 22.611], [0.341, 7.155, 24.004], [2.636, 5.385, 19.091], [5.539, 9.294, 20.661], [7.339, 5.681, 22.624], [7.469, 8.496, 20.181], [7.339, 0.432, 22.618], [5.59, 6.012, 24.435], [0.32, 3.152, 22.42], [3.837, 1.902, 24.004], [6.9, 4.611, 18.283], [2.086, 0.762, 24.421], [0.176, 1.001, 16.929], [5.584, 3.2, 24.389], [2.173, 9.446, 20.825], [2.096, 8.455, 24.367], [3.855, 8.404, 22.416], [0.332, 1.904, 24.003], [7.441, 7.652, 18.143], [3.846, 7.158, 24.004], [6.76, 6.644, 20.32], [9.092, 8.453, 24.381], [0.614, 4.031, 15.483], [2.092, 6.016, 24.427], [2.079, 3.202, 24.37], [5.591, 9.817, 22.9], [0.381, 8.426, 20.327], [9.088, 0.757, 24.429], [3.84, 0.432, 22.609], [5.596, 8.454, 24.379], [5.262, 10.601, 18.772], [8.575, 7.524, 16.336], [5.59, 4.566, 22.912], [4.261, 6.318, 19.677], [3.312, 2.445, 20.451], [5.852, 1.896, 17.65], [0.112, 2.122, 15.365], [5.582, 0.757, 24.427], [9.282, 7.256, 20.183], [3.788, 3.476, 18.713], [7.335, 1.904, 24.011], [4.109, 8.968, 18.523], [9.087, 9.816, 22.902], [8.259, 8.405, 14.408], [9.094, 6.01, 24.433], [3.845, 3.153, 22.423], [9.156, 9.735, 20.718], [3.843, 5.679, 22.619], [8.204, 5.732, 19.33], [1.61, 1.69, 20.222], [4.921, 1.326, 20.267], [8.834, 1.984, 14.78], [9.078, 3.2, 24.387], [7.333, 3.15, 22.426], [2.089, 9.821, 22.896], [9.093, 4.375, 20.672], [0.337, 5.678, 22.618], [3.722, 8.15, 20.305], [0.02, 7.151, 15.75], [0.23, 3.177, 20.117], [7.284, 10.336, 18.902], [0.273, 9.246, 18.533], [1.825, 7.04, 19.934], [0.542, 5.493, 16.791], [2.174, 4.231, 20.796], [0.335, 8.403, 22.418], [7.343, 7.157, 24.011], [9.395, 0.104, 18.28], [7.345, 8.402, 22.421], [7.268, 6.166, 15.627], [0.244, 8.029, 13.428], [2.374, 6.071, 17.24], [8.669, 9.59, 16.708], [2.2, 9.497, 16.814], [7.174, 2.541, 19.911], [5.593, 6.396, 17.482], [3.775, 0.688, 12.854], [4.214, 3.281, 16.029], [2.967, 4.502, 13.859], [6.935, 3.565, 15.66], [9.292, 5.929, 17.601], [5.119, 8.892, 15.103], [9.484, 1.941, 19.213], [6.657, 6.724, 13.256], [7.166, 10.238, 15.125]]}, "run_times": ["melt and quench of 2 cells with the learned potential PET-MAD, 64 runs (160 atoms): 2,989 to 5,808 s each on 4 vCPUs (AMD EPYC, Intel Xeon).", "r²SCAN relaxation, 128 runs (160 atoms): 133 to 1,210 s each on 16 vCPUs (AMD EPYC, Intel Xeon).", "HSE06 single point, 4 runs (160 atoms): 426 to 1,100 s each on 16 vCPUs (AMD EPYC, Intel Xeon)."]}